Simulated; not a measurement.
{"material": "amorphous B₅₃Ca₂₀Si₁₈Al₉ oxide", "nominal_atomic_percent": {"Al": 3.61, "B": 21.29, "Ca": 8.03, "O": 59.84, "Si": 7.23}, "how_its_cells_were_made": "The learned potential PET-MAD-S 1.6 cooled 6 melts of about 100 atoms (starting temperature 3000 to 4000 K) at 84 to 110 K/ps, with its pressure corrected to DFT's, to 45% of their starting temperature, and then to 300 K in a few ps. VASP, in r²SCAN+rVV10 without spin, then relaxed each glass's atoms and volume at 0 K. Springs kept the hot anions from pairing. So fast a quench leaves more disorder than a real glass has, and the composition may really crystallise or unmix.", "caution": "Some of these results are doubtful; see the notes after them.", "cells": 6, "density": {"method": "The volume that VASP's r²SCAN+rVV10 gave after the learned potential's quench.", "known_error": "It was 4% from the measured density (root mean square) in 45 oxide glasses and dense films.", "g_per_cm3": 2.44}, "thermal_conductivity": {"method": "Calculated by the harmonic theory of Allen and Feldman, in r²SCAN+rVV10 without spin, by our plane-wave PAW DFT code. That relaxed each cell's atoms again at its volume, to 0.003 eV/Å, and found its force constants by perturbation theory, at 500 eV and Γ. They were interpolated to 4×4×4 wavevectors, with the long-ranged forces of the Born charges. A mode's diffusivity sums its couplings to the others by the heat flux, and we gave that sum's delta function a Gaussian's standard deviation of 1.6 to 1.7 meV, which is four spacings of the lower half of the modes. The modes have Bose–Einstein statistics, and the structure is frozen at every temperature. Anharmonicity, the long free paths of sound waves, any electrons' heat and a film's interfaces are left out.", "known_error": "It usually reads low, and it failed its check on films. For about 55 bulk oxide glasses at room temperature, it gave a median 0.8 of the measured value, and 0.65 to 1.1 for eight in ten. About a quarter of those were measured as diffusivities, which we multiplied by our own heat capacities. For 19 oxide and nitride films the median was 0.8 too, but that range was 0.5 to 1.6, and it predicted the changes between one laboratory's films no better than assuming none. In–Zn and In–Ga–Zn oxides read 0.45 to 0.75, and no oxide of Hf or Zr could be checked. Other temperatures are nearly unchecked, and the cold values can be much lower still, as Si₃N₄'s was at 100 K.", "numerical_tests": "In tests on three to fourteen oxide cells each, other k-points, a higher cutoff or HSE06 moved the value at 300 K by under 2%. Twice the atoms moved Al₂O₃'s by 2%, and SiO₂'s by −1 ± 8%. VASP's force constants, with our own sum, agreed within 3% in two cells.", "cautions": ["Some of these results are doubtful; see the notes after them."], "at_300_k_w_per_m_k": 0.735, "its_standard_error_over_the_cells": 0.02, "by_cell_at_300_k_w_per_m_k": {"1": 0.762, "2": 0.738, "3": 0.701, "4": 0.783, "5": 0.633, "6": 0.794}, "thermal_diffusivity_at_300_k_mm2_per_s": 0.375, "by_temperature_w_per_m_k": {"100 K": 0.4, "150 K": 0.532, "200 K": 0.621, "250 K": 0.686, "300 K": 0.735, "400 K": 0.805, "500 K": 0.852, "600 K": 0.884}, "notes_on_the_results": {"cautions": ["In cells 1 and 3, some interpolated modes away from Γ are imaginary, and are left out."]}}, "minimum_thermal_conductivity": {"method": "Cahill and Pohl's formula, for comparison, with the speeds of sound from Voigt's averages of VASP's r²SCAN+rVV10 elastic constants. For those a learned potential proposed how the ions follow a strain.", "known_error": "For about 75 oxides and nitrides, the value at 300 K was a median 1.0 times the measured one, and 0.7 to 1.6 for eight in ten. Such cells' Young's moduli average about a fifth under the measured ones, so the speeds are probably a tenth low.", "longitudinal_and_transverse_speeds_km_per_s": [5.59, 3.03], "at_300_k_w_per_m_k": 1.1, "at_high_temperature_w_per_m_k": 1.2}, "thermodynamics": {"method": "Our harmonic sums over the same r²SCAN+rVV10 modes of our DFT code, at constant volume.", "known_error": "They weren't checked against measurements. They leave out anharmonicity, expansion, the glass transition and the configurational entropy.", "heat_capacity_j_per_g_k": {"100 K": 0.311, "150 K": 0.468, "200 K": 0.6, "250 K": 0.711, "300 K": 0.804, "400 K": 0.95, "500 K": 1.05, "600 K": 1.13}, "vibrational_entropy_at_300_k_j_per_k_and_mole_of_atoms": 14.6, "zero_point_energy_mev_per_atom": 109.0}, "vibrations": {"method": "Our sums over the same harmonic r²SCAN+rVV10 modes and Allen–Feldman diffusivities of our DFT code, with the cells pooled. A participation ratio is 1 where all atoms share a mode's energy equally.", "known_error": "They weren't checked against measurements. In four cells of various glasses, VASP's wavenumbers agreed within about 5 cm⁻¹ (root mean square). So small a cell describes the lowest band poorly, and overstates a localised mode's participation ratio.", "columns": ["per cent of the modes", "their mean diffusivity in mm²/s", "per cent of the conductivity at 300 K", "their mean participation ratio at Γ", "per cent of the infrared intensity at Γ, by the Born charges of every cell"], "by_wavenumber_per_cm": {"0 to 100": [6.5, 0.743, 21.7, 0.37, 0.2], "100 to 200": [13.6, 0.514, 30.6, 0.37, 1.6], "200 to 300": [12.5, 0.395, 20.1, 0.36, 3.1], "300 to 400": [9.6, 0.297, 10.4, 0.36, 3.5], "400 to 500": [8.2, 0.238, 6.2, 0.34, 4.2], "500 to 600": [7.2, 0.192, 3.7, 0.3, 3.9], "600 to 700": [8.1, 0.172, 3.0, 0.24, 4.8], "700 to 800": [6.7, 0.157, 1.8, 0.23, 5.3], "800 to 900": [3.8, 0.137, 0.7, 0.21, 4.7], "900 to 1000": [4.3, 0.116, 0.5, 0.14, 7.8], "1000 to 1100": [4.2, 0.122, 0.4, 0.14, 9.0], "1100 to 1200": [3.9, 0.136, 0.3, 0.11, 11.4], "1200 to 1300": [3.1, 0.153, 0.2, 0.1, 12.3], "1300 to 1400": [3.1, 0.163, 0.2, 0.1, 10.5], "1400 to 1500": [3.7, 0.198, 0.2, 0.09, 13.0], "1500 to 1600": [1.4, 0.209, 0.0, 0.06, 4.1], "2000 to 2100": [0.2, 0.015, 0.0, 0.02, 0.7]}}, "dielectric_response": {"method": "Perturbation theory in r²SCAN+rVV10 by our DFT code, on a shifted 2×2×2 mesh, with the ions' part from the harmonic modes at Γ. One soft mode can dominate that part in a cell, so these are medians over every cell.", "known_error": "These weren't themselves checked against measurements. In 356 oxide cells both constants were a median 2% above those of a method in VASP, whose static constant erred by about 25% against measured oxides. That one was 1.6 to 1.8 times too high for five of nine films with much La or Zr, and only 0.4 to 0.6 of the four highest measured constants, those of Nb₂O₅, SrTa₂O₆, LaLuO₃ and a bismuth borate.", "electronic_dielectric_constant": 2.47, "static_dielectric_constant": 5.97, "mean_born_charges_e": {"Al": 2.77, "B": 2.19, "Ca": 2.37, "O": -1.65, "Si": 3.21}}, "notes_on_the_results": {"caution": ["In these cells, as last relaxed in r²SCAN+rVV10 by our DFT code, boron has only two neighbours within 2 Å at 3 of 128 sites. The learned potential's fast quench often leaves such atoms, which a real glass needn't have. In r²SCAN+rVV10, cells with them typically have a harmonic mode at 1,800 to 2,100 cm⁻¹, which cells without them lack."]}, "run_times": ["r²SCAN+rVV10 relaxation, perturbation theory with a field and Allen–Feldman sums in our DFT code, 6 runs (97 to 102 atoms): 345 to 564 s each on 16 vCPUs (AMD EPYC)."]}